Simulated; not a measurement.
{"formula": "In2SnTe4", "space_group": "I-4", "property": "electronic permittivity and Born charges", "method": {"name": "HSE06 perturbation theory, with the ions held, on the structure from r²SCAN+rVV10", "program": "dft", "known_error": "In our tests of HSE06 on 19 crystals without moments, the electronic permittivity was typically 2% from the measured one, and at worst 35% too low."}, "notes": ["The structure's stability wasn't tested in HSE06.", "The values leave out spin–orbit coupling."], "caution": "Some of these results are doubtful; see the notes after them.", "structure": {"cell": {"a": 7.308, "c": 9.256}, "sites": [["In", "2a", 0, 0, 0], ["In", "2c", 0, 0.5, 0.25], ["Sn", "2b", 0, 0, 0.5], ["Te", "8g", 0.2224, 0.2401, 0.8422]], "relaxed_in": "r²SCAN+rVV10", "starting_structure": "a calculated one from the Open Quantum Materials Database"}, "values": {"electronic_permittivity": null, "refractive_index": null, "principal_refractive_indices": null, "birefringence": null, "reflectance_below_the_gap": null, "electronic_polarisability_Å3_per_formula_unit": null, "electronic_permittivity_tensor": null, "born_charges_e": null}, "ground_state": {"method": "r²SCAN+rVV10", "program": "dft", "energy_above_hull_meV_per_atom": 94, "magnetic_order": "none"}, "notes_on_the_results": {"notes": ["Those differ slightly, which adds to the error of any difference between the runs, and can by itself fail a check.", "The numbers that follow are only as calculated, and are too unsure to count as results. The response to a field didn't converge with the k-points of our usual mesh, and no finer one was run.", "Electronic permittivity ε∞, with the ions held: 12.96 in the plane of a and b and 9.34 along c, with a mean of 11.75. Well below the gap and above the vibrations, the mean gives a refractive index of 3.428, and the birefringence is 0.544, with the lower index for a field along c.", "Born charges in e, as means over directions: In1 +2.98 (principal values +2.31, +3.32 and +3.32), In2 +2.72 (principal values +2.03, +3.07 and +3.07), Sn +4.60 (principal values +2.60, +5.60 and +5.60), Te −2.58 (principal values −4.50, −2.14 and −1.09).", "Where the gap without exact exchange is narrow or closed, as it is here, HSE06's electronic permittivity can be far off.", "The remaining notes are on the crystal's structure and ground state.", "In a separate calculation of its elastic constants at 0 K, a strain lowered the structure's energy, so it came out mechanically unstable. These values are for it undistorted.", "The crystal's relaxation moved far from the starting structure.", "In r²SCAN+rVV10, a gap as narrow as this crystal's is often half the real one, or less."]}, "run_times": {"this_property": ["HSE06 single point (7 atoms, 45 k-points): 19 s on 16 vCPUs (Intel Xeon).", "HSE06 DFPT permittivity and Born charges with their ground state (7 atoms, 45 k-points): 7.5 min on 32 vCPUs (Intel Xeon).", "r²SCAN DFPT permittivity and Born charges with their ground state (7 atoms, 45 k-points): 4.3 min on 4 vCPUs (Intel Xeon).", "r²SCAN DFPT permittivity and Born charges with their ground state (7 atoms, 108 k-points, 256-point k-mesh for the density and further k-points of its own for the field's response): 1.7 min on 16 vCPUs (Intel Xeon).", "Together these used 4.8 vCPU-hours."]}}